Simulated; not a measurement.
{"formula": "BeSe", "space_group": "P4/nmm", "property": "effective masses", "method": {"name": "r²SCAN+rVV10 without spin–orbit coupling or phonons, as the bare bands' conductivity masses, averaged over each edge's carriers at 300 K", "program": "The DFT code and BoltzTraP2 26.3.1", "known_error": "In our tests against HSE06 with spin–orbit coupling, r²SCAN's mean masses were 8% off for the electrons of 12 semiconductors and 13% off for the holes of nine, which were mostly too light."}, "notes": ["A carrier's mass is the harmonic mean over directions.", "The distance to the next band is the least at one k-point, among the states within 0.1 eV of the edge.", "Spin–orbit coupling splits a degenerate valence top, and can make the holes' density-of-states mass lighter.", "The remaining notes are on the crystal's structure and ground state.", "The gap in r²SCAN+rVV10 is typically 20 to 30% too narrow, by our tests."], "values": {"electron_mass_mₑ": 0.43, "electron_masses_by_direction_mₑ": {"in the ab plane": 0.32, "along c": 1.3}, "electron_density_of_states_mass_mₑ": 0.5, "effective_density_of_conduction_states_at_300_K_per_cm3": 8.9e+18, "conduction_bottom_at": "Γ", "distance_to_the_next_conduction_band_eV": 1.08, "hole_mass_mₑ": 0.66, "hole_masses_by_direction_mₑ": {"in the ab plane": 0.51, "along c": 1.7}, "hole_density_of_states_mass_mₑ": 1.9, "effective_density_of_valence_states_at_300_K_per_cm3": 6.6e+19, "valence_top_at": "Γ", "distance_to_the_next_valence_band_eV": 0.0}, "structure": {"origin_choice": 2, "cell": {"a": 3.632, "c": 5.658}, "sites": [["Be", "2a", 0.75, 0.25, 0], ["Se", "2c", 0.25, 0.25, 0.2362]], "relaxed_in": "r²SCAN+rVV10", "starting_structure": "a calculated one from the Alexandria database"}, "ground_state": {"method": "r²SCAN+rVV10", "program": "dft", "energy_above_hull_meV_per_atom": 149, "magnetic_order": "none"}, "notes_on_the_results": {"notes": ["Two bands meet at the valence top, to within 5 meV.", "The remaining notes are on the crystal's structure and ground state.", "The crystal lies 149 meV per atom above another structure of this formula, one from the Materials Project in space group F-43m."]}, "run_times": {"this_property": ["r²SCAN+rVV10 single point with band energies, 6 runs (4 atoms, 128 k-points): from 6 s (bands at 75 k-points) to 8 s (bands at 320 k-points) on 4 vCPUs (AMD EPYC), summing to 43 s.", "BoltzTraP2, band interpolation and Boltzmann transport (4 atoms, 4 bands, 703 irreducible k-points): 49 s on 4 vCPUs (AMD EPYC).", "Together these used 6.1 vCPU-minutes."]}}